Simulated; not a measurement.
{"molecule": "RuClBr3", "what": "The cross section and rate for the ionisation of tribromochlororuthenium by electrons, with its polarisability, in the gas", "formula": "Br3ClRu", "about": "Each species is calculated as one molecule in vacuum, in its lowest form found. Molecules are chosen to fill series, and some have never been made.", "series": ["The ions of MClBr3, in the gas", "The ions of RuCl₄₋ₙBrₙ, in the gas", "The ions of RuClBrₙ, in the gas"], "method": {"structure": "The lowest form found of the neutral, a singlet, from starts that the learned potential OrbMol-v2 proposed. It was relaxed in ωB97X-D3(BJ), in PySCF.", "cross_section": "The binary-encounter-Bethe (BEB) model of Kim and Rudd (Phys. Rev. A 50, 3954), a formula with no fitted constant, on the binding and kinetic energies of Hartree–Fock orbitals from PySCF 2.15.1. Those are in def2-TZVP. The level with the largest share (75%) of the orbital that ωB97X-D3(BJ)'s ion lacks is moved to ωB97M-V's vertical ionisation energy, as is any that lies above that, and the others keep Hartree–Fock's energies, which are often too deep. The rates depend strongly on those levels, so they're rougher than the peak. It's the total over all the ions that a collision gives, but leaves out excitation followed by autoionisation. Orbitals of like energies are listed together. Atoms beyond Ne have that basis uncontracted, and SBKJC core potentials, after Huo and Kim (Chem. Phys. Lett. 319, 576). Ionisation from those cores is left out.", "on_G₀W₀'s_levels": "The same sum, on ωB97X-D3(BJ)'s orbitals in that basis, with their binding energies from PySCF's G₀W₀ (density-fitted, by analytic continuation), and with no level moved. Each estimates a band of the photoelectron spectrum, without spin–orbit coupling, though beyond about 20 eV a real band often breaks up into satellites. Levels that DFT puts deeper than 40 eV only keep DFT's energies, and are marked so. A level's make-up is Löwdin's, in the free atoms' orbitals.", "dipole_and_polarisability": "ωB97M-V without its VV10 term, in PySCF, with all electrons in x2c-TZVPPall and diffuse functions. The polarisability is the electronic part alone, from the dipole in small static fields."}, "checks_against_measurements": ["On 1 measured peak cross section of a transition metal's compound, BEB on Hartree–Fock's levels is off by 0.30 Å² (2.0%), but that is too few to judge. BEB on G₀W₀'s levels is off by 9.7%.", "The rates, and the cross sections away from the peak, aren't checked.", "On 23 measured first photoelectron bands of transition metals' compounds (mostly closed shells), G₀W₀ is off by a mean of 0.25 eV (2.6%) and at most 0.7 eV, which passes the limit of 5% that was set beforehand. Their deeper levels aren't checked.", "On 16 measured polarisabilities (of hydrides, halides, three metallocenes and OsO4), ωB97M-V is off by a mean of 0.31 Å³ (3.6%), which passes the limit of 6% that was set beforehand, as do its trends. It had no case like this one, so this counts as unchecked."], "vertical_ionisation_energy_eV": {"ωB97M-V": 9.41, "PBE0-D3(BJ)": 9.03, "r²SCAN-D4": 8.71, "B2GP-PLYP-D3(BJ)": 8.8, "CCSD(T)": 9.08}, "Hartree–Fock_orbitals_[binding_eV,kinetic_eV,electrons]": [[11.3, 32.8, 4, "moved to the ionisation energy"], [11.7, 19.2, 2], [12.0, 21.3, 4], [13.0, 17.6, 2], [13.4, 21.9, 4], [13.9, 20.7, 2], [14.7, 33.4, 4], [15.5, 33.7, 2], [17.2, 56.9, 4], [28.6, 14.7, 6], [30.1, 16.0, 2], [64.6, 60.4, 6], [92.2, 37.5, 2]], "BEB_cross_section_Å²": {"10 eV": 0.174, "12 eV": 0.831, "15 eV": 3.16, "20 eV": 7.82, "30 eV": 13.6, "50 eV": 18.0, "70 eV": 18.6, "100 eV": 17.8, "200 eV": 13.8, "500 eV": 7.96, "1000 eV": 4.79}, "its_peak": {"eV": 68, "Å²": 18.6}, "BEB_rate_coefficient_for_Maxwellian_electrons_m³_per_s": {"kT = 2 eV": {"value": 5.4e-16, "with_the_methods'_highest_and_lowest_ionisation_energies": [5.4e-16, 7.4e-16]}, "kT = 3 eV": {"value": 4.3e-15, "with_the_methods'_highest_and_lowest_ionisation_energies": [4.3e-15, 5.2e-15]}, "kT = 5 eV": {"value": 2.8e-14, "with_the_methods'_highest_and_lowest_ionisation_energies": [2.8e-14, 3.1e-14]}, "kT = 10 eV": {"value": 1.4e-13, "with_the_methods'_highest_and_lowest_ionisation_energies": [1.4e-13, 1.5e-13]}}, "on_G₀W₀'s_levels": {"G₀W₀_levels_[binding_eV,kinetic_eV,electrons,make-up]": [[9.4, 45.4, 4, "55% Br 4p, 35% Ru 4d"], [10.8, 19.5, 2, "100% Br 4p"], [11.1, 21.0, 4, "78% Br 4p, 21% Cl 3p"], [12.0, 18.2, 2, "87% Br 4p"], [12.2, 20.9, 4, "54% Br 4p, 43% Cl 3p"], [13.0, 20.8, 2, "78% Br 4p"], [13.3, 37.2, 4, "51% Br 4p, 45% Ru 4d"], [13.6, 42.1, 4, "59% Ru 4d, 21% Cl 3p"], [14.1, 36.6, 2, "55% Cl 3p, 34% Ru 4d"], [24.4, 15.0, 6, "91% Br 4s"], [25.2, 16.0, 2, "86% Cl 3s"], [56.3, 60.4, 6, "99% Ru 4p", "DFT's"], [79.8, 37.6, 2, "98% Ru 4s", "DFT's"]], "BEB_cross_section_Å²": {"10 eV": 0.139, "12 eV": 1.06, "15 eV": 4.43, "20 eV": 9.87, "30 eV": 16.4, "50 eV": 21.0, "70 eV": 21.5, "100 eV": 20.4, "200 eV": 15.7, "500 eV": 8.97, "1000 eV": 5.38}, "its_peak": {"eV": 66, "Å²": 21.5}, "BEB_rate_coefficient_for_Maxwellian_electrons_m³_per_s": {"kT = 2 eV": 6.8e-16, "kT = 3 eV": 5.5e-15, "kT = 5 eV": 3.5e-14, "kT = 10 eV": 1.7e-13}, "agreement": "Its first level, at 9.42 eV, is within 1% of ωB97M-V's vertical ionisation energy without its spin–orbit shift. Its peak is 16% above that on Hartree–Fock's levels, and its rate at kT = 3 eV is 29% above theirs."}, "in_ωB97M-V": {"dipole_moment_D": 0.24, "mean_polarisability_Å³": 19.3}, "atoms_in_ωB97X-D3(BJ)_Å": "Ru 0.000 0.000 0.000; Cl -0.563 1.621 -1.312; Br -0.997 0.223 2.055; Br 2.272 -0.055 0.324; Br -0.626 -2.032 -0.865", "run_times": ["ωB97X-D3(BJ) relaxations of a neutral species, with its vibrations, and its single points in four functionals and with spin–orbit coupling, and its ions at that structure, its Hartree–Fock orbitals and its dipole in small fields, in PySCF (5 atoms): 5,670 s on 8 vCPUs (Intel Xeon).", "a repeat of a neutral's Hartree–Fock orbitals, in PySCF (5 atoms): 29 s on 16 vCPUs (AMD EPYC).", "ωB97X-D3(BJ) single points of a neutral and its cation, with the neutral's Hartree–Fock orbitals and G0W0 levels, in PySCF (5 atoms): 161 s on 8 vCPUs (Intel Xeon)."]}